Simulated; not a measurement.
{"formula": "Np2Be4AlSi3", "space_group": "P-4m2", "property": "optical response and colour of a metal", "method": {"name": "r²SCAN", "program": "dft", "known_error": "In our tests on 21 metals, its reflectance near 633 nm missed the measured one by 4 percentage points in the median, but by 19 to 28 in copper, TiN and AuAl₂, and in an earlier test by 38 in VN."}, "notes": ["The spectrum is that of independent particles, without local fields or spin–orbit coupling. The free electrons' damping isn't calculated, but taken as 0.1 eV. The transitions between bands are smeared by 0.1 eV, and their lifetimes, which would smooth peaks and dips, are left out.", "A reflectance is a flat surface's at normal incidence, and the colour is that of its mirror reflection in daylight. They and ε are means over polarisations. The film is free-standing and has that mean ε, and the sunlight is AM1.5G. The sphere is far smaller than the wavelength, and a value for a range is a mean over photon energy. The dip is the lowest clear local minimum from 390 to 750 nm, and its place is only rough.", "These are the figures of the magnetic order that is given, and can change much with that order. The plasma energy and colour can be far off if the moments are false. Correlation, which makes the electrons of a narrow f band heavier, is left out, so the real plasma energies are probably lower. r²SCAN misplaces the f levels of Np, so the transitions from or to them are unreliable.", "The lowest plasmon is taken as the first energy at which ε₁ rises through zero with an ε₂ under 2, or under 5 if that zero is sharp. The strongest peak of energy loss can lie far higher. Over 8 eV ε₁ often grazes zero, so the plasmon can be many eV wide, and another zero could have counted. Its energy hasn't been tested against measurement.", "The remaining notes are on the crystal's structure and ground state.", "A partly filled 5f shell has several states in r²SCAN, and a calculation can end in one that is up to 0.1 eV per atom above the lowest, with another gap and another ranking of the magnetic orders. In our tests, r²SCAN's volumes for metals with moments on uranium, plutonium or americium ran from 6% too small to 15% too large.", "The ground state's moments on neptunium are the spins alone, without the orbital moments that spin–orbit coupling brings. The real moments on neptunium, and their order, may be quite different, and in many such metals they vanish.", "DFT can miss strong correlation in the 5f bands of neptunium, so the real states at the Fermi level may be quite different.", "r²SCAN can give a metal moments that are too large, or that the real one lacks, and can choose the wrong order."], "structure": {"cell": {"a": 3.915, "c": 9.585}, "sites": [["Np", "2g", 0, 0.5, 0.2448], ["Be", "1a", 0, 0, 0], ["Be", "1b", 0.5, 0.5, 0], ["Be", "2g", 0, 0.5, 0.638], ["Al", "1c", 0.5, 0.5, 0.5], ["Si", "1d", 0, 0, 0.5], ["Si", "2g", 0, 0.5, 0.8711]], "relaxed_in": "r²SCAN", "starting_structure": "a calculated one from the Alexandria database"}, "values": {"unscreened_plasma_energy_of_free_electrons_eV": 3.56, "least_unscreened_plasma_energy_over_polarisations_eV": 2.56, "polarisation_of_plasmon_and_onset": "across c", "lowest_plasmon_eV": 16.76, "interband_onset_eV": null, "reflectance_percent": {"450 nm": 48, "550 nm": 47, "633 nm": 50, "650 nm": 50}, "permittivity_at_633_nm": {"ε1": 4.1, "ε2": 19}, "dip_in_reflectance": {"wavelength_nm": 510, "reflectance_percent": 46}, "interband_ε2": {"0.5 eV": 48, "0.75 eV": 38, "1 eV": 29, "1.25 eV": 26, "1.5 eV": 23, "2 eV": 18, "3 eV": 17, "5 eV": 12}, "colour_CIELAB": {"L*": 74, "a*": 2, "b*": 0, "C*": 2}, "sunlight_absorbed_by_an_opaque_piece_percent": 46, "daylight_through_a_10_nm_film_percent": 25, "width_of_hyperbolic_range_eV": 0.0, "absorption_of_a_small_sphere_in_water_um2_per_um3": {"400 to 700 nm": 12, "700 to 1350 nm": 5.3}, "mean_interband_ε2_from_800_to_2500_nm": 31}, "ground_state": {"method": "r²SCAN", "program": "dft", "energy_above_hull_meV_per_atom": 4, "magnetic_order": "ferromagnetic"}, "notes_on_the_results": {"notes": ["The free electrons' plasma energy is 3.56 eV (4.0 across c and 2.6 along c). The plasmon is given for light polarised across c, where the crystal conducts best. That polarisation's ε₁ first rises through zero at 1.62 eV, but with an ε₂ of 21 that is too damped to count as a plasmon. The lowest zero that is sharp, or has little loss, is the plasmon at 16.76 eV.", "For light polarised across c, the ε₂ of the transitions between bands is already over 1 at 0.3 eV, the lowest energy that is looked at, so no onset is given. A clear window, in which it stays under 1 just above the plasmon, is looked for only where the plasmon lies under 5 eV.", "The absorption of a small sphere of it in water has no strong, clear peak between 0.5 and 5 eV, but rises to 45 μm² per μm³ by 5 eV. The sphere's plasmon needs ε₁ near −3.5 and a small ε₂.", "From 0.54 eV to 1.61 eV, ε₁ is negative for one polarisation and positive for another, and that is the widest of several such stretches. But to count as hyperbolic it has to be larger in size than ε₂ in both, and no such range is 0.05 eV wide. Within that stretch it comes nearest at 0.76 eV, where ε is −11 + 43i across c and 7.7 + 35i along c."]}, "run_times": {"this_property": ["r²SCAN single point with independent-particle optics (10 atoms, 600 k-points, 70 empty bands, k·p interpolation between the k-points, spin-polarised): 29 min on 4 vCPUs (Intel Xeon)."]}}